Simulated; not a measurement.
{"formula": "CuNi5Se8", "space_group": "F-43m", "property": "relaxed structure and formation energy", "method": {"name": "r²SCAN", "program": "dft", "known_error": "On magnetic metals in our tests, it missed measured formation enthalpies by 0.08 eV per atom and volumes by 2% on average. Its competing phases and elements may have used any of our builds. Put on one zero, their energies agreed within 0.13 meV per atom in nine of ten, but about one magnetic run in fifty ended in another state."}, "notes": ["A learned potential took the relaxation's first steps, and DFT finished it. No distortion of lower symmetry was looked for, except any that an order of spins or orbitals brings, so the crystal may be unstable against one.", "The hull is built from a list of measured and predicted phases of these elements, in the same method. Most of those were relaxed by a learned potential and then loosely by DFT, which in a few left the potential's cell as it was.", "In our tests the cohesive energies of 22 transition metals missed by 0.4 eV per atom on average, and a compound carries its elements' errors in proportion.", "The states at the Fermi level are averaged over about 0.1 eV.", "A label such as Ni1 counts that element's sites, in the structure's order.", "The formation energy is relative to fcc Cu, ferromagnetic fcc Ni and trigonal Se.", "Our list of phases has no other structure of this formula, so none was compared.", "Without a U, r²SCAN can turn an insulating sulfide or selenide with moments into a metal, as r²SCAN did GaV₄S₈ in our tests, though most such metals had no gap in HSE06 either.", "r²SCAN can give a metal moments that are too large, or that the real one lacks, and can choose the wrong order."], "values": {"formation_energy_eV_per_atom": -0.349, "energy_above_hull_meV_per_atom": 4, "cohesive_energy_eV_per_atom": 3.73, "band_gap_eV": 0.0, "states_at_fermi_level_per_eV_per_atom": 0.51, "unenhanced_sommerfeld_coefficient_mJ_per_K2_per_mol_of_atoms": 1.2, "density_g_per_cm3": 6.53, "volume_Å3_per_atom": 17.96, "magnetic_order": "ferrimagnetic", "kind_of_order_is_decided_in_this_method": true, "net_moment_μB_per_formula_unit": 1.54, "dimensions_of_bonding": 3, "is_polar": false, "nearest_neighbours_Å": {"Ni–Se": 2.32, "Cu–Se": 2.35}, "neighbours": {"Cu": "4 Se at 2.35 Å [CuSe₄ tetrahedron]", "Ni1": "4 Se at 2.32 Å [NiSe₄ tetrahedron]", "Ni2": "6 Se (3 at 2.40 and 3 at 2.42 Å) [NiSe₆ octahedron, angles 85 to 95°]", "Se1": "4 Ni (1 at 2.32 and 3 at 2.42 Å)", "Se2": "1 Cu at 2.35 Å and 3 Ni at 2.40 Å"}, "shortest_distances_of_other_pairs_Å": {"Ni–Ni": 3.54}, "lowest_mixture_of_other_formulas": [{"formula": "Ni3Se4", "space_group": "Fd-3m", "share_of_atoms": 0.5, "formation_energy_eV_per_atom": -0.368, "structure_is_from": "the Materials Project"}, {"formula": "CuNi2Se4", "space_group": "Fd-3m", "share_of_atoms": 0.5, "formation_energy_eV_per_atom": -0.337, "structure_is_from": "Alexandria"}], "energy_above_that_mixture_meV_per_atom": 4}, "structure": {"cell": {"a": 10.019}, "sites": [["Cu", "4a", 0, 0, 0], ["Ni", "4c", 0.25, 0.25, 0.25], ["Ni", "16e", 0.625, 0.625, 0.625], ["Se", "16e", 0.3836, 0.3836, 0.3836], ["Se", "16e", 0.8646, 0.8646, 0.8646]], "relaxed_in": "r²SCAN", "before_relaxation": {"source": "a calculated one from the Open Quantum Materials Database", "space_group": "F-43m", "cell": {"a": 10.053}, "sites": [["Cu", "4a", 0, 0, 0], ["Ni", "4c", 0.25, 0.25, 0.25], ["Ni", "16e", 0.6248, 0.6248, 0.6248], ["Se", "16e", 0.3841, 0.3841, 0.3841], ["Se", "16e", 0.8637, 0.8637, 0.8637]]}}, "notes_on_the_results": {"notes": ["Through its 4 Se, Cu shares corners with 12 Ni. Through its 4 Se, Ni1 shares corners with 12 Ni (Ni–Se–Ni 122°). Through its 6 Se, Ni2 shares edges with 6 Ni, and corners with 3 Cu and 3 Ni (Ni–Se–Ni 122°).", "The relaxed crystal is itself among the listed phases, one from OQMD."]}, "run_times": {"relaxation_and_ground_state": ["The learned potential PET-OMat, first guess at the structure, which DFT may not use (14 atoms): 10 s on 4 vCPUs (AMD EPYC).", "r²SCAN single point (14 atoms, 4×4×4 k-mesh, spin-polarised): 62 s on 4 vCPUs (AMD EPYC).", "r²SCAN single point (28 atoms, 64 k-points, spin-polarised, light settings): 6.2 min on 16 vCPUs (AMD EPYC).", "r²SCAN relaxation (14 atoms, 6×6×6 k-mesh, spin-polarised, 5 steps): 28 s on 16 vCPUs (AMD EPYC).", "r²SCAN single point, 8 runs (14 atoms): from 10 s (5×5×5 k-mesh, light settings) to 44 s (5×5×5 k-mesh, spin-polarised, light settings) on 4 vCPUs (AMD EPYC), summing to 3.8 min.", "r²SCAN single point, 5 runs (28 atoms, 64 k-points, spin-polarised, light settings): 29 to 60 s each on 16 vCPUs (AMD EPYC), summing to 3.5 min.", "r²SCAN single point with band energies (14 atoms, 7×7×7 k-mesh, bands at 45 k-points, spin-polarised): 28 s on 16 vCPUs (AMD EPYC).", "Together these used 3.2 vCPU-hours."]}}